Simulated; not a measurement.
{"formula": "RbBa2CrBr8", "space_group": "P2/m", "property": "band gap", "method": {"name": "HSE06, without phonons or spin–orbit coupling", "program": "dft", "known_error": "In our tests on 44 magnetic insulators of 3d metals, HSE06 missed the measured gap, mostly an edge of absorption, by 0.7 eV on average, and was usually too wide."}, "notes": ["Whether the gap is direct is judged in the zone of the magnetic cell, which is twice as large as the crystal's primitive cell and folds its bands.", "Excitations within a partly filled d shell can absorb light far below this gap.", "The remaining notes are on the crystal's structure and ground state.", "r²SCAN+U+rVV10 can choose the wrong magnetic order, or give one to a crystal that really has none."], "structure": {"cell": {"a": 7.246, "b": 6.939, "c": 9.085, "beta": 113.18}, "sites": [["Rb", "1a", 0, 0, 0], ["Ba", "2n", 0.4461, 0.5, 0.7232], ["Cr", "1g", 0.5, 0, 0.5], ["Br", "2m", 0.4505, 0, 0.7637], ["Br", "2n", 0.2036, 0.5, 0.9382], ["Br", "4o", 0.2299, 0.2487, 0.3866]], "relaxed_in": "r²SCAN+U+rVV10 (U = 1 eV on Cr)", "starting_structure": "a calculated one from the Alexandria database"}, "values": {"band_gap_eV": 3.03, "gap_type": "direct", "least_direct_gap_eV": 3.03, "sizes_of_the_largest_moments_within_atomic_spheres_μB": {"Cr": 2.92}}, "ground_state": {"method": "r²SCAN+U+rVV10", "program": "dft", "energy_above_hull_meV_per_atom": 62, "band_gap_eV": 2.13, "magnetic_order": "antiferromagnetic"}, "notes_on_the_results": {"notes": ["The remaining notes are on the crystal's structure and ground state.", "The crystal's relaxation began in space group P-1 with 12 atoms in the primitive cell, and ended within 0.03 Å of the higher symmetry of space group P2/m."]}, "run_times": {"this_property": ["HSE06 single point with band energies (24 atoms, 12 k-points, bands at 8 k-points, spin-polarised): 70 s on 32 vCPUs (Intel Xeon)."]}}